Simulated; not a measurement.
{"formula": "Ca2Ni4Sn3Ge", "space_group": "P-4m2", "property": "orbital make-up of the electronic states", "method": {"name": "r²SCAN, with Löwdin's projections of the states", "program": "our DFT code", "known_error": "In our tests on 61 crystals, our DFT code and VASP agreed within 0.05 eV on a centre and 1 point on a share nine times in ten, but another choice of orbitals often changes a share by 10 to 60% of itself, and typically moves a centre by 0.1 eV, or by 0.3 for an early metal's d and 0.7 for a metal's p."}, "notes": ["Our DFT code projects the states on free atoms' orbitals, made orthogonal by Löwdin's method, and our own script averages over energy, so counts and shares are approximate.", "A shell's centre is the mean energy of the middle 80% of its filled states, over all its element's atoms, and its marks are the means around their 10% and 90% points. Its count includes its share of the bonds, so a formally empty shell has one too.", "Energies are from the Fermi level, and states are counted down to −12 eV, or −17 for Sn 5s, Sn 5p, Ge 4s and Ge 4p. A shell may have gaps between its marks, so its centre is a mean and needn't be a level. Weight in a distant band can pull a mark far out, and the centre too.", "Densities of states are of both spins, and are converged to about 5%, except beside narrow peaks and in dips. Those at the Fermi level are averaged over about 0.1 eV, so beside a steep edge they take in its tail.", "The rest of the states lies in shells that aren't named, such as most elements' outer s, or in no orbital, as between the atoms. Most metals' empty p shells aren't projected on, so their neighbours' counts and shares take in part of that weight.", "The empty d shell of Ca is projected on for the shares, and not for the counts.", "The d shell of Ca is wide enough to take in part of the neighbours' states, so its weight at the Fermi level can be too high.", "These states are calculated without spin–orbit coupling, which would split Sn 5p."], "values": {"filled_shells": {"Ni 3d": {"electrons_per_atom": 9.0, "centre_eV": -1.82, "lower_mark_eV": -3.0, "upper_mark_eV": -0.9}, "Sn 5s": {"electrons_per_atom": 1.5, "centre_eV": -7.76, "lower_mark_eV": -9.6, "upper_mark_eV": -3.5}, "Sn 5p": {"electrons_per_atom": 3.2, "centre_eV": -2.95, "lower_mark_eV": -5.5, "upper_mark_eV": -0.6}, "Ge 4s": {"electrons_per_atom": 1.6, "centre_eV": -8.71, "lower_mark_eV": -10.9, "upper_mark_eV": -3.7}, "Ge 4p": {"electrons_per_atom": 3.2, "centre_eV": -3.23, "lower_mark_eV": -6.9, "upper_mark_eV": -0.6}}, "states_at_the_fermi_level_per_eV_per_atom": 0.54, "mean_states_per_eV_per_atom_in_ranges_from_the_fermi_level": {"−1.5 to 0 eV": 0.98, "−0.3 to 0 eV": 0.63, "0 to 0.3 eV": 0.48, "0 to 1.5 eV": 0.41}, "shares_at_the_fermi_level_percent": {"Ni 3d": 43, "Sn 5p": 26, "Ca 3d": 14, "Ge 4p": 7, "Sn 5s": 2, "Ge 4s": 1, "the rest": 8}, "states_at_the_fermi_level_per_eV_per_atom_of_its_element": {"Ca 3d": 0.36, "Ni 3d": 0.58, "Sn 5s": 0.038, "Sn 5p": 0.46, "Ge 4s": 0.036, "Ge 4p": 0.36}}, "structure": {"cell": {"a": 4.301, "c": 10.185}, "sites": [["Ca", "2g", 0, 0.5, 0.2513], ["Ni", "1a", 0, 0, 0], ["Ni", "1b", 0.5, 0.5, 0], ["Ni", "2g", 0, 0.5, 0.6222], ["Sn", "1c", 0.5, 0.5, 0.5], ["Sn", "2g", 0, 0.5, 0.8709], ["Ge", "1d", 0, 0, 0.5]], "relaxed_in": "r²SCAN", "starting_structure": "a calculated one from the Alexandria database"}, "ground_state": {"method": "r²SCAN", "program": "our DFT code", "energy_above_hull_meV_per_atom": 54, "magnetic_order": "none"}, "notes_on_the_results": {"notes": ["Within 1.5 eV of the Fermi level the density of states, per eV and atom and averaged over about 0.1 eV, is highest (2.48) at the lower end of that range. Within 1.5 eV of the Fermi level it is lowest (0.30) at the upper end of that range."]}, "run_times": {"this_property": ["Our DFT code, r²SCAN single point with density of states, 2 runs (10 atoms, 256 k-points, 1,575-point k-mesh for the density of states): 54 to 91 s each on 16 vCPUs (Intel Xeon).", "Of these, the runs added for the analysis of the shells (methods run: r²SCAN) used 14 vCPU-minutes.", "Of these, the runs added for the analysis of the Fermi level (methods run: r²SCAN) used 24 vCPU-minutes.", "A calculation may also rest on runs that weren't added for it."]}}